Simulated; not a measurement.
{"formula": "TmAgSe2", "space_group": "P2_12_12_1", "property": "point defect", "of": {"defect": "N on Se's site", "site": ["Se", "4a", 0.2324, 0.9846, 0.5276]}, "method": {"name": "HSE06 supercell at one k-point, with the atoms held where r²SCAN left them after a search in PBEsol, and corrected for its size", "program": "VASP 6.6.1, with our DFT code for the band gap and the permittivities, and pydefect 0.10.1 for the correction"}, "notes": ["Only the nearest neighbours are listed, so longer bonds may be left out.", "A shallow level's depth isn't the hybrid's own, since the model takes its mass and permittivity from the study in r²SCAN.", "The remaining notes are on the crystal's structure and ground state.", "Tm is calculated as trivalent, with its 4f electrons held in the core, so their moment and levels are left out. Its PAW file is pslibrary's, regenerated with an added f projector that was set by agreement with VASP.", "Tm's empty 4f level may really lie below the conduction band, and narrow the gap.", "r²SCAN puts Cu's and Ag's filled d levels too high, so such a compound's gap is typically 0.6 to 1.1 eV too narrow, and can close."], "caution": "Some of these results are doubtful; see the notes after them.", "values": {"host_band_gap_eV": 2.05, "stable_charges": [0, -1], "transition_levels": [{"charges": "0/-1", "above_valence_band_eV": 0.03, "below_conduction_band_eV": 2.02, "kind": "shallow acceptor"}]}, "structure": {"cell": {"a": 4.169, "b": 6.803, "c": 13.614}, "sites": [["Ag", "4a", 0.0122, 0.208, 0.3761], ["Tm", "4a", 0.2275, 0.7098, 0.3715], ["Se", "4a", 0.2271, 0.585, 0.7258], ["Se", "4a", 0.2324, 0.9846, 0.5276]], "relaxed_in": "r²SCAN", "starting_structure": "a calculated one from the Materials Project"}, "ground_state": {"method": "r²SCAN", "program": "our DFT code", "energy_above_hull_meV_per_atom": 5, "magnetic_order_without_4f_moments": "none"}, "notes_on_the_results": {"notes": ["Charges from +1 to −1 were calculated, in a supercell of 64 atoms whose images lie 10.8 Å apart. There, at one mean-value k-point, away from Γ, VASP relaxed ten defect structures with PBEsol, and then, with r²SCAN, the best at each charge that the defect held. A relaxation stops, often at its first step in the second functional, once it is predicted to gain under 4 meV more in the first or 8 meV in the second, and that gain is counted. One that runs out of steps may have up to 50 meV left. The size correction (after Kumagai and Oba) uses a static permittivity of 14.7 to 17.6 by axis. Of two sites it is on the one that is lowest at a charge of −1, by 0.41 eV in PBEsol. Its other charges were started only there, and on another site its levels may differ.", "VASP then ran HSE06 on two of the defect's structures and on the perfect cell, with the atoms held. Those are the states that were stable in r²SCAN or might become so, and the hybrid hasn't tested any other charge. The valence-band top is the perfect cell's highest level, moved by r²SCAN's step from its k-point to the true top, and the gap of 2.1 eV is HSE06's by our DFT code. The 4f electrons of Tm are held in the core, so any band edge, level or trapping that they would bring is left out.", "As the Fermi level rises through the gap, the defect's charge goes from 0 to −1. (0/−1) is shallow: no deeper state of its hole was found, and a hydrogen-like model with a calculated band mass of 0.58 free-electron masses binds it by roughly 0.03 eV. No positive state was found to be stable in the gap.", "Counting from the valence-band top, the study from r²SCAN's energies, in the same gap, has (0/−1) shallow, about 0.03 eV from the valence-band top by a hydrogen-like model.", "At a charge of −1, it has 3 Tm at 2.22 Å and 2 Ag at 2.37 to 2.45 Å, where Se had 2 Ag at 2.73 Å and 3 Tm at 2.81 to 2.84 Å, and lies 0.6 Å off the site, and 2 Ag atoms have moved 1.2 Å towards the defect's site.", "In HSE06 some of the charge is in a band at a charge of 0, so that state is left out.", "These further numbers aren't settled. A state at a charge of 0 isn't counted, since some of the charge is in a band. If it is counted, then by HSE06's own states, at 0 and −1, (0/−1) lies 0.16 eV inside the valence band. The energy of so spread a hole depends on the cell. At its one k-point, the perfect crystal's highest filled level lies 0.23 eV below the valence-band top, and the hole gains up to 0.08 eV by exchange with itself.", "The remaining notes are on the crystal's structure and ground state.", "The crystal lies 5 meV per atom above another structure of this formula, one built by analogy with a form of TmAgTe₂, in space group P-42_1m."], "on_the_method": {"known_error": "Only two deep acceptors' levels were checked, which were 0.06 and 0.13 eV deeper than measured."}}, "run_times": {"this_property": ["Our DFT code, r²SCAN single point (16 atoms, 24 k-points): 23 s on 4 vCPUs (AMD EPYC).", "Our DFT code, HSE06 single point with band energies (16 atoms, 24 k-points, bands at 2 k-points): 3.6 min on 16 vCPUs (AMD EPYC).", "Our DFT code, r²SCAN single point with band energies (16 atoms, 64 k-points, bands at 4 k-points): 29 s on 4 vCPUs (AMD EPYC).", "Our DFT code, r²SCAN DFPT Γ-point phonons, permittivity and Born charges with their ground state (16 atoms, 48 k-points, 960-point k-mesh for the field's response in a reduced basis): 4.7 min on one H100 GPU.", "pydefect, finite-size charge corrections, 10 runs: 2 to 3 s each on 4 vCPUs, summing to 24 s.", "Its runs, timed or not, include those on the perfect crystal, and the semilocal search for the defect's structures."]}}